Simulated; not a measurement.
{"reaction": "Zr(iPr)4 → ZrH(iPr)3 + propene", "what": "β-Hydride elimination from iPr in tetraisopropylzirconium, in the gas", "ligands": {"iPr": "isopropyl"}, "about": "Each species is calculated as one uncharged molecule in vacuum, in its lowest form found, whatever its form in a real solid, liquid or vapour. Molecules are chosen to fill series, and some have never been made.", "series": ["β-Hydride elimination from iPr in M(iPr)4, in the gas", "β-Hydride elimination from X in ZrX4, in the gas", "β-Hydride elimination from iPr in Zr(iPr)Z3, in the gas"], "method": {"program": "The DFT code, in Gaussian basis sets, with all electrons and scalar relativity (X2C).", "structures": "Shapes, conformers and spins were searched with the learned potential OrbMol-v2. The lowest few of each spin were then relaxed in PBE0-D3(BJ), which also gave the harmonic vibrations. That used x2c-TZVPPall on C and H, and the energies' basis on other atoms.", "energies": "Single points on those structures, each with a search for lower electronic states, in x2c-TZVPPall (quadruple zeta from K on) with added diffuse functions, and with no counterpoise correction. Open shells are unrestricted, and so is a singlet where that lowers it. Each species has the spin that is lowest in ωB97M-V, which is the main method. ωB97M(2) is a double hybrid.", "CCSD(T)": "On restricted Hartree–Fock orbitals, in x2c-TZVPPall, plus MP2's change on going to x2c-QZVPPall with added diffuse functions. Hf to Hg instead have cc-pwCVTZ-PP and cc-pwCVQZ-PP, with core potentials. The valence is correlated, with any shells just under it, and the rest is frozen. It isn't extrapolated to a complete basis.", "thermal_terms": "An ideal gas at 1 bar, of rigid rotors with PBE0-D3(BJ)'s unscaled harmonic vibrations. The entropy of modes under about 100 cm⁻¹ is damped by Grimme's formula. Only one conformer counts, so entropies and free energies of floppy molecules are rough. All the methods share these terms, and the spin–orbit shift.", "charges_and_bond_orders": "Intrinsic charges and spin populations come from the DFT code's own form of intrinsic atomic orbitals, and bond orders are Wiberg–Mayer indices in similar orbitals.", "spin_orbit_coupling": "Its shift is that of self-consistent two-component PBE0, in a triple-zeta basis with spin–orbit core potentials on heavy atoms. A light degenerate radical has its first-order lowering instead, and a free F, Cl or Br atom has its hydride's shift plus that lowering (an atom's from the DFT code's built-in PBE atom)."}, "check_against_measurements": "This kind of step is unchecked, as the check had no such case. On 16 measured enthalpies of reductive elimination (of H2, CH4, SiH4 or a halogen, mostly from groups 13 and 14), ωB97M-V is off by a mean of 11 kJ/mol (3.7%), and passes the marks that were set beforehand.", "check_of_the_search": "Of 139 random reactions that were searched again, with 2.5 times the effort and other random starts, 0 of 263 species and 2 of 32 saddles came out over 4 kJ/mol lower. The largest fall in a barrier was 41 kJ/mol (13%). The reaction enthalpies moved by a mean of 0.1 kJ/mol (0.04%). That leaves out 1 whose repeat hadn't ended.", "products_less_reactants": {"enthalpy_at_298_K_kJ_per_mol": {"ωB97M-V": 99.0, "PBE0-D3(BJ)": 110.4, "r²SCAN-D4": 103.1, "ωB97M(2)": 99.2, "CCSD(T)": 99.7}, "agreement": "The 5 values agree on its sign. They span 11 kJ/mol, or 11% of ωB97M-V's.", "its_parts_kJ_per_mol": {"ωB97M-V electronic energy": 115.1, "spin–orbit shift": 0.1, "PBE0-D3(BJ) zero-point energy": -12.1, "heating to 298 K": -4.0}, "PBE0-D3(BJ)_entropy_at_298_K_J_per_mol_K": 141, "ωB97M-V_Gibbs_energy_at_1_bar_kJ_per_mol": {"298 K": 57, "500 K": 24, "700 K": -9}, "D3(BJ)_dispersion's_part_of_PBE0's_value_kJ_per_mol": 19.4}, "barrier": {"path": "One step, in the reactant's spin, in which a hydrogen moves from the ligand's β carbon to the centre, through a four-membered ring. No other mechanism was searched, and one may be faster.", "search": "It's the lowest found in 40 tries with the learned potential OrbMol-v2, refined in ωB97M-V. Only the potential's own saddle, which lies close by, was followed downhill to both sides.", "check_against_measurements": "This reaction counts as unchecked, as the check had too few cases like it. A check on 9 measured activation energies (of β-hydride elimination from alkyls of B, Al and Ga, and of the decay of SiH4, Si2H6 and GeH4) missed its marks, as only 5 gave a saddle in PBE0. With ωB97M-V added for such saddles, 9 of the same cases give one, and ωB97M-V is off by a mean of 10 kJ/mol (6.3%), and most on Si2H6, whose saddle lies under its products. Its changes between like molecules are 83% off, and too few are clear for a verdict.", "notes": ["PBE0-D3(BJ) gave no saddle here that could be followed down to both sides, so for this barrier the structures and vibrations of the saddle and the reactants are ωB97M-V's.", "In enthalpy the saddle lies below the separate products, so parting those takes more than this barrier."], "from_the_separate_reactants_to_the_saddle_without_tunnelling": {"enthalpy_at_298_K_kJ_per_mol": {"ωB97M-V": 97.2, "PBE0-D3(BJ)": 105.6, "r²SCAN-D4": 96.9, "ωB97M(2)": 98.3, "CCSD(T)": 99.1}, "agreement": "The 5 values agree on its sign. They span 9 kJ/mol, or 9% of ωB97M-V's.", "its_parts_kJ_per_mol": {"ωB97M-V electronic energy": 108.5, "spin–orbit shift": 0.1, "ωB97M-V zero-point energy": -6.1, "heating to 298 K": -5.3}, "ωB97M-V_entropy_at_298_K_J_per_mol_K": -42, "ωB97M-V_Gibbs_energy_at_1_bar_kJ_per_mol": {"298 K": 110, "500 K": 115, "700 K": 119}, "D3(BJ)_dispersion's_part_of_PBE0's_value_kJ_per_mol": -3.6}, "saddle_in_ωB97M-V_with_PBE0's_charges_and_orders": {"imaginary_wavenumber_cm⁻¹": 284, "breaking": [{"bond": "C–H", "length_Å": 1.877, "order": 0.23}, {"bond": "Zr–C", "length_Å": 2.518, "order": 0.33}], "forming": [{"bond": "Zr–H", "length_Å": 1.902, "order": 0.59}], "moving_hydrogen's_intrinsic_charge_e": -0.21, "centre's_intrinsic_charge_e": 1.2, "atoms_Å": "Zr 0.000 0.000 0.000; C 2.706 -0.336 2.010; C 1.736 0.591 1.291; C 2.443 1.481 0.263; H 3.172 -1.030 1.306; H 2.205 -0.934 2.774; H 3.513 0.212 2.509; H 1.261 1.248 2.037; H 1.755 1.894 -0.497; H 2.929 2.355 0.707; H 3.199 0.910 -0.278; C -2.722 -1.890 0.731; C -1.242 -1.801 0.394; C -0.345 -2.340 1.516; H -3.042 -2.915 0.955; H -3.348 -1.528 -0.087; H -2.962 -1.286 1.611; H -1.036 -2.399 -0.512; H -0.592 -1.881 2.479; H -0.428 -3.423 1.649; H 0.726 -2.150 1.335; C -1.781 -0.038 -2.652; C -0.437 0.604 -2.406; C 0.741 -0.067 -2.568; H -2.228 0.357 -3.566; H -1.683 -1.118 -2.769; H -2.495 0.146 -1.847; H -0.410 1.683 -2.320; H 1.412 -0.813 -0.982; H 0.755 -1.088 -2.924; H 1.680 0.461 -2.643; C -1.483 1.500 1.721; C -1.168 1.901 0.275; C -0.658 3.328 0.145; H -2.541 1.568 1.979; H -1.228 0.440 1.964; H -0.912 2.093 2.435; H -2.079 1.782 -0.324; H -1.387 4.073 0.480; H -0.406 3.572 -0.890; H 0.248 3.475 0.738"}}, "rates": {"method": "Transition-state theory for this one path, with no tunnelling or recrossing. It's capped where the step or its reverse would outrun the collisions of hard spheres 5 Å across. It's the forward rate alone, in the high-pressure limit, so a small molecule at a reactor's pressure can be far slower, and a surface far faster. The rates aren't checked against measurements, and an error of 10 kJ/mol changes one 8-fold at 300 °C. The methods share their entropies, whose error can be tenfold too, and isn't in the spread.", "200 °C": {"log10_of_the_rate_per_s": {"ωB97M-V": 0.4, "PBE0-D3(BJ)": -0.5, "r²SCAN-D4": 0.4, "ωB97M(2)": 0.3, "CCSD(T)": 0.2}, "spread_across_methods_in_powers_of_ten": 1.0, "in_ωB97M-V": {"set_by": "the saddle", "ΔH_kJ_per_mol": 96, "log10_of_the_prefactor_of_exp(−ΔH/RT)_per_s": 11.0}}, "300 °C": {"log10_of_the_rate_per_s": {"ωB97M-V": 2.5, "PBE0-D3(BJ)": 1.7, "r²SCAN-D4": 2.5, "ωB97M(2)": 2.4, "CCSD(T)": 2.3}, "spread_across_methods_in_powers_of_ten": 0.8, "in_ωB97M-V": {"set_by": "the saddle", "ΔH_kJ_per_mol": 96, "log10_of_the_prefactor_of_exp(−ΔH/RT)_per_s": 11.2}}, "400 °C": {"log10_of_the_rate_per_s": {"ωB97M-V": 4.0, "PBE0-D3(BJ)": 3.3, "r²SCAN-D4": 4.0, "ωB97M(2)": 3.9, "CCSD(T)": 3.8}, "spread_across_methods_in_powers_of_ten": 0.7, "in_ωB97M-V": {"set_by": "the saddle", "ΔH_kJ_per_mol": 95, "log10_of_the_prefactor_of_exp(−ΔH/RT)_per_s": 11.4}}}, "species": [{"species": "Zr(iPr)4", "name": "tetraisopropylzirconium", "formula": "C12H28Zr", "spin": "singlet", "starts_relaxed": {"by the learned potential": 32, "by DFT, until clearly higher": 2}, "in_PBE0-D3(BJ)": {"bonds_to_the_centre": [{"ligand": "iPr", "count": 4, "distances_Å": {"Zr–C": 2.233}, "bond_order": 0.81, "relaxed_force_constant_N_per_m": 171, "ligand's_intrinsic_charge_e": -0.36}], "angles_degrees": {"C–Zr–C": [108, 109, 110]}, "centre's_charge_e": {"intrinsic": 1.42, "Bader": 2.14}, "dipole_moment_D": 0.26, "highest_filled_level_eV": -6.33, "orbital_gap_eV": 5.56, "zero_point_energy_kJ_per_mol": 958.2, "entropy_at_298_K_J_per_mol_K": 659, "strongest_harmonic_infrared_bands_[cm⁻¹,km/mol]": [[475, 122], [2996, 513], [3053, 270], [3078, 84], [3092, 129]], "atoms_Å": "Zr 0.000 0.000 0.000; C 1.033 -2.277 -1.723; C 0.240 -0.999 -1.982; C -1.091 -1.287 -2.664; H 1.208 -2.849 -2.644; H 0.505 -2.953 -1.040; H 2.017 -2.078 -1.286; H 0.837 -0.334 -2.622; H -1.634 -0.372 -2.916; H -0.963 -1.850 -3.598; H -1.750 -1.890 -2.030; C 1.925 2.114 1.316; C 1.996 0.745 0.652; C 2.710 -0.272 1.535; H 1.341 2.078 2.243; H 1.463 2.870 0.676; H 2.919 2.490 1.591; H 2.553 0.838 -0.296; H 2.795 -1.255 1.061; H 2.186 -0.417 2.485; H 3.730 0.048 1.786; C -1.082 -0.620 2.740; C -0.746 -1.463 1.512; C -1.924 -2.318 1.069; H -1.913 0.066 2.546; H -1.384 -1.237 3.596; H -0.234 -0.013 3.079; H 0.106 -2.116 1.754; H -2.772 -1.703 0.748; H -2.296 -2.961 1.878; H -1.666 -2.974 0.234; C -0.995 2.492 -1.423; C -1.423 1.711 -0.184; C -2.890 1.311 -0.244; H -1.128 1.903 -2.338; H -1.584 3.408 -1.558; H 0.056 2.799 -1.388; H -1.255 2.339 0.705; H -3.221 0.808 0.669; H -3.089 0.631 -1.079; H -3.548 2.178 -0.387"}}, {"species": "ZrH(iPr)3", "name": "hydridotriisopropylzirconium", "formula": "C9H22Zr", "spin": "singlet", "starts_relaxed": {"by the learned potential": 40, "by DFT, until clearly higher": 3}, "in_PBE0-D3(BJ)": {"bonds_to_the_centre": [{"ligand": "H", "count": 1, "distances_Å": {"Zr–H": 1.886}, "bond_order": 0.76, "relaxed_force_constant_N_per_m": 138, "ligand's_intrinsic_charge_e": -0.33}, {"ligand": "iPr", "count": 2, "distances_Å": {"Zr–C": 2.223}, "bond_order": 0.8, "relaxed_force_constant_N_per_m": 182, "ligand's_intrinsic_charge_e": -0.27}, {"ligand": "iPr", "count": 1, "distances_Å": {"Zr–C": 2.203}, "bond_order": 0.81, "relaxed_force_constant_N_per_m": 179, "ligand's_intrinsic_charge_e": -0.27}], "angles_degrees": {"C–Zr–C": [110, 113, 115], "C–Zr–H": [89, 113, 115]}, "centre's_charge_e": {"intrinsic": 1.13, "Bader": 2.04}, "dipole_moment_D": 2.27, "highest_filled_level_eV": -6.04, "orbital_gap_eV": 5.53, "zero_point_energy_kJ_per_mol": 736.8, "entropy_at_298_K_J_per_mol_K": 535, "strongest_harmonic_infrared_bands_[cm⁻¹,km/mol]": [[614, 90], [650, 88], [1549, 282], [2997, 204], [3047, 82]], "atoms_Å": "Zr 0.000 0.000 0.000; H 1.259 0.528 -1.302; C -1.115 2.277 -0.510; C -1.179 1.670 0.874; C -0.431 2.467 1.929; H -0.277 1.856 -1.152; H -2.028 2.125 -1.087; H -0.870 3.343 -0.519; H -2.203 1.451 1.179; H -0.465 1.975 2.904; H 0.627 2.596 1.673; H -0.841 3.477 2.057; C -1.247 -1.109 -1.970; C -1.201 -1.759 -0.605; C -0.315 -2.991 -0.563; H -2.169 -0.551 -2.142; H -1.096 -1.802 -2.804; H -0.400 -0.375 -2.143; H -2.192 -1.937 -0.192; H -0.312 -3.452 0.427; H -0.629 -3.756 -1.284; H 0.730 -2.758 -0.810; C 2.847 -1.429 1.102; C 1.672 -0.511 1.341; C 0.656 -1.034 2.355; H 3.437 -1.612 2.009; H 2.519 -2.407 0.737; H 3.518 -1.011 0.349; H 2.024 0.482 1.656; H -0.390 -0.679 2.181; H 0.850 -0.723 3.385; H 0.598 -2.124 2.330"}}, {"species": "propene", "name": "propene", "formula": "C3H6", "smiles": "C=CC", "spin": "singlet"}], "run_times": ["search over shapes, conformers and spins, with the learned potential OrbMol-v2, 3 runs (9 to 41 atoms): 18 to 400 s each on 4 vCPUs (AMD EPYC).", "PBE0-D3(BJ) relaxations and vibrations, in the DFT code, 2 runs (32 to 41 atoms): 405 to 718 s each on 16 vCPUs (AMD EPYC).", "single points in four functionals, with PBE0's charges and bond orders, in the DFT code, 4 runs (32 to 41 atoms): 212 to 456 s each on 16 vCPUs (AMD EPYC).", "PBE0-D3(BJ) relaxations and vibrations, in the DFT code (9 atoms): 12 s on 4 vCPUs (AMD EPYC).", "single points in four functionals, with PBE0's charges and bond orders, in the DFT code (9 atoms): 27 s on 4 vCPUs (AMD EPYC).", "PBE0 single points without and with spin–orbit coupling, in the DFT code, 3 runs (41 atoms): 43 to 60 s each on 16 vCPUs (AMD EPYC).", "CCSD(T) in a triple-zeta basis, and MP2 in a quadruple-zeta one, in the DFT code, 3 runs (41 atoms): 98 to 110 s each on one H200.", "PBE0 single points without and with spin–orbit coupling, in the DFT code (32 atoms): 34 s on 8 vCPUs (AMD EPYC).", "CCSD(T) in a triple-zeta basis, and MP2 in a quadruple-zeta one, in the DFT code (32 atoms): 59 s on one H100.", "PBE0 single points without and with spin–orbit coupling, in the DFT code (9 atoms): 4 s on 4 vCPUs (AMD EPYC).", "CCSD(T) in a triple-zeta basis, and MP2 in a quadruple-zeta one, in the DFT code (9 atoms): 7 s on 8 vCPUs (AMD EPYC).", "search for the saddle point, with the learned potential OrbMol-v2 (41 atoms): 2,303 s on 4 vCPUs (AMD EPYC).", "PBE0-D3(BJ) saddle search and vibrations, in the DFT code (41 atoms): 718 s on 16 vCPUs (AMD EPYC).", "ωB97M-V saddle search, relaxations and vibrations, in the DFT code (41 atoms): 723 s on 32 vCPUs (AMD EPYC)."]}